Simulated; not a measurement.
{"formula": "Zn2TeSe", "space_group": "P3m1", "property": "Seebeck coefficient against doping and temperature", "of": {"carriers": "electrons"}, "method": {"name": "Boltzmann equation at a constant relaxation time, on HSE06's bands with spin–orbit coupling, as our own script fitted them to its levels and r²SCAN's", "program": "The DFT code and BoltzTraP2 26.3.1", "known_error": "In our tests on 16 doped crystals with gaps under 1 eV in r²SCAN, it missed 66 measured coefficients by 20 μV/K in the median, and nine in ten by under 70."}, "notes": ["BoltzTraP2 interpolated the bands from 125 k-points that symmetry leaves distinct, and misses further points near the edges by about 1 meV.", "Each mass is that of one parabolic band with as many electrons and the same conductivity or Seebeck coefficient.", "The values without an axis are for grains of all orientations side by side.", "While one sign of carrier conducts, the coefficient depends on how the relaxation time changes with energy, and not on its length. The second set of values has scattering in proportion to the density of states, which in doped crystals missed measurements by more, nearly always falling short, and sometimes had the wrong sign.", "The highest power factor is sought among the dopings of 10¹⁷ to 10²¹ per cm³ that give the coefficient the carriers' own sign, and leave the Fermi level within 0.5 eV of the gap.", "Doping only moves the Fermi level in the static crystal's bands, which is crude at 10²¹ per cm³. Phonon drag and polarons are left out, and whether the crystal can be so doped or so heated isn't calculated.", "The remaining notes are on the crystal's structure and ground state.", "Without spin–orbit coupling, a narrow gap in r²SCAN+rVV10 of a compound of Sb, Te, Hg or Tl can be too wide as well as too narrow.", "With spin–orbit coupling a gap in r²SCAN+rVV10 is usually too narrow, so it needn't be nearer the real one than the gap without."], "caution": "Some of these results are doubtful; see the notes after them.", "structure": {"cell": {"a": 4.139, "c": 6.809}, "sites": [["Zn", "1a", 0, 0, 0], ["Zn", "1b", "1/3", "2/3", 0.4679], ["Te", "1a", 0, 0, 0.613], ["Se", "1b", "1/3", "2/3", 0.1092]], "relaxed_in": "r²SCAN+rVV10", "starting_structure": "a calculated one from the Alexandria database"}, "values": {"net_doping_per_cm3": [1e+18, 1e+19, 1e+20, 1e+21], "seebeck_coefficient_microvolt_per_K": {"300 K": [-249, -91, -25, null], "600 K": [-340, -159, -49, null], "900 K": [-396, -208, -74, null]}, "seebeck_coefficient_with_scattering_by_density_of_states_microvolt_per_K": {"300 K": [-200, -57, -7, null], "600 K": [-284, -110, -16, null], "900 K": [-336, -151, -27, null]}, "seebeck_coefficient_by_axis_microvolt_per_K": {"a": {"300 K": [-250, -92, -26, null], "600 K": [-342, -161, -52, null], "900 K": [-399, -211, -77, null]}, "c": {"300 K": [-248, -89, -22, null], "600 K": [-336, -155, -44, null], "900 K": [-391, -202, -66, null]}}, "conductivity_over_relaxation_time_1e18_per_ohm_m_s": {"300 K": [0.18, 1.7, 12, null], "600 K": [0.17, 1.6, 12, null], "900 K": [0.16, 1.5, 12, null]}, "conductivity_over_relaxation_time_by_axis_1e18_per_ohm_m_s": {"a": {"300 K": [0.18, 1.7, 13, null], "600 K": [0.17, 1.6, 13, null], "900 K": [0.16, 1.5, 13, null]}, "c": {"300 K": [0.19, 1.7, 12, null], "600 K": [0.17, 1.6, 11, null], "900 K": [0.16, 1.5, 11, null]}}, "undoped_seebeck_coefficient_microvolt_per_K": {"600 K": -457, "900 K": -336}, "undoped_seebeck_coefficient_with_scattering_by_density_of_states_microvolt_per_K": {"600 K": -941, "900 K": -658}, "undoped_seebeck_coefficient_by_axis_microvolt_per_K": {"a": {"600 K": -265, "900 K": -206}, "c": {"600 K": -1000, "900 K": -701}}, "undoped_conductivity_over_relaxation_time_1e18_per_ohm_m_s": {"600 K": 2e-05, "900 K": 0.0019}, "undoped_conductivity_over_relaxation_time_by_axis_1e18_per_ohm_m_s": {"a": {"600 K": 2.2e-05, "900 K": 0.0021}, "c": {"600 K": 1.5e-05, "900 K": 0.0015}}, "undoped_carriers_of_each_sign_per_cm3": {"600 K": 83000000000000.0, "900 K": 8600000000000000.0}, "fermi_level_above_the_conduction_band_bottom_eV": {"300 K": [0.0, 0.11, 0.43, null], "600 K": [-0.07, 0.08, 0.42, null], "900 K": [-0.16, 0.04, 0.41, null]}, "conductivity_mass_in_electron_masses": {"300 K": [0.15, 0.17, 0.23, null], "600 K": [0.17, 0.17, 0.23, null], "900 K": [0.18, 0.18, 0.23, null]}, "seebeck_mass_in_electron_masses": {"300 K": [0.15, 0.15, 0.18, null], "600 K": [0.15, 0.15, 0.18, null], "900 K": [0.16, 0.16, 0.18, null]}, "highest_power_factor_over_relaxation_time_1e10_W_per_m_K2_s": {"300 K": 1.5, "600 K": 4.2, "900 K": 7.5}, "doping_at_that_power_factor_per_cm3": {"300 K": 5e+18, "600 K": 1e+19, "900 K": 3e+19}, "seebeck_coefficient_at_that_power_factor_microvolt_per_K": {"300 K": -131, "600 K": -136, "900 K": -134}, "gap_of_these_bands_eV": 1.21}, "ground_state": {"method": "r²SCAN+rVV10", "program": "dft", "energy_above_hull_meV_per_atom": 36, "magnetic_order": "none"}, "notes_on_the_results": {"notes": ["The bands are r²SCAN's, corrected by a fit to HSE06's own levels at 55 k-points. Near the edges the fit misses a point that is left out of it by about 1 meV, on average.", "The bands have a gap of 1.21 eV, against a gap of 0.77 eV in r²SCAN with spin–orbit coupling.", "Within 0.3 eV of their bottom, the conduction bands have minima at Γ (one valley).", "The undoped values hang on the gap, and the coefficient above all on the assumption that electrons and holes have the same relaxation time. At 600 and 900 K they hold only for a perfect crystal, since a real one's defects can outnumber so few carriers. At 600 K the coefficient can be tens of μV/K off, since the sums count no state over 18 kT from the Fermi level. At 300 K the gap is too wide for the sums to give them.", "A null Seebeck coefficient at one doping is where the Fermi level would lie over 0.5 eV beyond the gap, which wasn't calculated.", "The remaining notes are on the crystal's structure and ground state.", "Another structure of this formula, one from Alexandria in space group I-42d, lies 22 meV per atom below the crystal."]}, "run_times": {"this_property": ["r²SCAN single point, 2 runs (4 atoms): 5 s (144 k-points) and 7 s (450 k-points) on 4 vCPUs (AMD EPYC).", "r²SCAN single point with band energies, 2 runs (4 atoms, 144 k-points): 5 s (bands at 4 k-points) and 9 s (bands at 82 k-points) on 4 vCPUs (AMD EPYC).", "r²SCAN+SOC single point with band energies, 5 runs (4 atoms, 144 k-points): from 18 s (bands at 11 k-points) to 29 s (bands at 47 k-points) on 4 vCPUs (AMD EPYC), summing to 1.8 min.", "Gaussian-process model of a hybrid's correction to the bands, 3 runs: 1 s each on 4 vCPUs (AMD EPYC), summing to 3 s.", "HSE06+SOC single point with band energies, 2 runs (4 atoms, 75 k-points, light settings): 80 s (bands at 19 k-points) and 88 s (bands at 24 k-points) on 16 vCPUs (AMD EPYC).", "BoltzTraP2, band interpolation and Boltzmann transport (4 atoms, 8 bands, 125 irreducible k-points): 11 s on 4 vCPUs (AMD EPYC).", "BoltzTraP2, band interpolation and search for valleys (4 atoms, 8 bands, 125 irreducible k-points): 11 s on 4 vCPUs (AMD EPYC).", "Together these used 55 vCPU-minutes."]}}